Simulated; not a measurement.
{"formula": "CaMg14Si", "space_group": "Amm2", "property": "orbital make-up of the electronic states", "method": {"name": "r²SCAN, with Löwdin's projections of the states", "program": "our DFT code", "known_error": "In our tests on 61 crystals, our DFT code and VASP agreed within 0.05 eV on a centre and 1 point on a share nine times in ten, but another choice of orbitals often changes a share by 10 to 60% of itself, and typically moves a centre by 0.1 eV, or by 0.3 for an early metal's d and 0.7 for a metal's p."}, "notes": ["Our DFT code projects the states on free atoms' orbitals, made orthogonal by Löwdin's method, and our own script averages over energy, so counts and shares are approximate.", "A shell's centre is the mean energy of the middle 80% of its filled states, over all its element's atoms, and its marks are the means around their 10% and 90% points. Its count includes its share of the bonds, so a formally empty shell has one too.", "Energies are from the Fermi level, and states are counted down to −17 eV. A shell may have gaps between its marks, so its centre is a mean and needn't be a level. Weight in a distant band can pull a mark far out, and the centre too.", "Densities of states are of both spins, and are converged to about 5%, except beside narrow peaks and in dips. Those at the Fermi level are averaged over about 0.1 eV, so beside a steep edge they take in its tail.", "The empty d shell of Ca is projected on for the shares, and not for the counts.", "The d shell of Ca is wide enough to take in part of the neighbours' states, so its weight at the Fermi level can be too high."], "caution": "Some of these results are doubtful; see the notes after them.", "structure": {"cell": {"a": 10.306, "b": 6.22, "c": 11.346}, "sites": [["Ca", "2a", 0, 0, 0], ["Mg", "2b", 0.5, 0, 0.0115], ["Mg", "2b", 0.5, 0, 0.5077], ["Mg", "4c", 0.229, 0, 0.3556], ["Mg", "4c", 0.2602, 0, 0.8445], ["Mg", "4d", 0, 0.2415, 0.748], ["Mg", "4e", 0.5, 0.2447, 0.2606], ["Mg", "8f", 0.253, 0.2482, 0.5999], ["Si", "2a", 0, 0, 0.5258]], "relaxed_in": "r²SCAN", "starting_structure": "a calculated one from the Alexandria database"}, "values": {"filled_shells": {"Si 3p": {"electrons_per_atom": 4.1, "centre_eV": -2.42, "lower_mark_eV": -4.6, "upper_mark_eV": -0.7}}, "states_at_the_fermi_level_per_eV_per_atom": 0.42, "mean_states_per_eV_per_atom_in_ranges_from_the_fermi_level": {"−1.5 to 0 eV": 0.41, "−0.3 to 0 eV": 0.44, "0 to 0.3 eV": 0.39, "0 to 1.5 eV": 0.44}, "shares_at_the_fermi_level_percent": {"Ca 3d": 11, "Si 3p": 8, "the rest": 82}, "states_at_the_fermi_level_per_eV_per_atom_of_its_element": {"Ca 3d": 0.72, "Si 3p": 0.5}}, "ground_state": {"method": "r²SCAN", "program": "our DFT code", "energy_above_hull_meV_per_atom": 107, "magnetic_order": "none"}, "notes_on_the_results": {"notes": ["Within 1.5 eV of the Fermi level the density of states, per eV and atom and averaged over about 0.1 eV, is highest (0.50) at +0.95 eV. Within 1.5 eV of the Fermi level it is lowest (0.35) at +0.35 eV.", "The rest of the states lies in shells that aren't named, such as most elements' outer s, or in no orbital, as between the atoms. At the Fermi level it is so large that the named shells are a poor description. Most metals' empty p shells aren't projected on, so their neighbours' counts and shares take in part of that weight.", "The remaining notes are on the crystal's structure and ground state.", "Learned potentials relaxed some other structures of this formula and put them higher, and DFT didn't calculate them, so one may still be lower."]}, "run_times": {"this_property": ["Our DFT code, r²SCAN single point with density of states, 2 runs (16 atoms, 196 k-points, 1,008-point k-mesh for the density of states): 49 s to 1.7 min each on 16 vCPUs.", "Of these, the runs added for the analysis of the shells (methods run: r²SCAN) used 27 vCPU-minutes.", "Of these, the runs added for the analysis of the Fermi level (methods run: r²SCAN) used 13 vCPU-minutes.", "A calculation may also rest on runs that weren't added for it."]}}